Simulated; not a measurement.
{"property": "binding energies and charge levels of a defect pair", "host": "rock-salt MgO", "formula": "MgO", "space_group": "Fm-3m", "defect": "Ti on a site of Mg next to an interstitial H", "symbol": "Ti_Mg–H_i", "method": "The defects' values and the gaps are calculated by DFT, and not measured. The main ones are the hybrid HSE06's, with PBE0's and r²SCAN's beside them where those were obtained. The program is the DFT code, a plane-wave PAW code, at 420 eV, with one mean-value k-point in each supercell. In every functional the cell is held at r²SCAN's lattice, and the host's sites and the distances between them are r²SCAN's. At each charge r²SCAN relaxed many starts in the small cell (sites, bonds made or broken, spins and random moves), and the best of those in the main cell. HSE06 then relaxed the best few at the charges that might be stable, with further starts where a carrier might settle on one atom. PBE0, whose gap is wider, relaxed HSE06's lowest states again. Charged cells have Kumagai and Oba's correction (Phys. Rev. B 89, 195205), by our own code, with the static permittivity. Band edges are the perfect crystal's in the same functional, a hybrid's from a coarse mesh plus r²SCAN's change to a fine one, and they aren't shifted to the measured gap. As a check of the size, r²SCAN's lowest structures were relaxed again in the large cell. There is no spin–orbit coupling, dispersion term or vibrational energy. Each run's spin is collinear and fixed. Open shells with no net spin were tried only on dangling bonds in a covalent crystal, or where some moments had turned over by themselves. Holes on separate anions were mostly tried only with parallel spins, so their net spin is undecided.", "known_error": "Against 60 measured levels of pairs, most of them in Si and none a deep one in an oxide, this method's HSE06 missed by 0.09 eV on average and by at most 0.42, so close levels or spins may be in the wrong order, and 14 of the 60 came out metastable or at or beyond a band's edge. Against 18 measured binding energies HSE06 missed by 0.21 eV on average and by at most 0.74, nearly always binding too strongly. Other functionals' values weren't checked against measurements. Levels in wide-gap oxides and nitrides are probably less sure, since they move with the share of exact exchange. The large cell moved about 95% of r²SCAN's levels and bindings by 0.09 eV or less, though it tends to move a layered host's further. Searching 61 defects again, with three times the random moves, found a lower state in HSE06 for 5 of them, by 0.2 to 0.5 eV, and at 7 of 183 stable charges.", "definitions": "The two parts are nearest neighbours of their kinds of site, and an interstitial lies beside its partner or on an atom beside it. A binding energy is the separate parts' energy less the pair's, so it's positive where they attract. At a fixed charge the parts share it in the cheapest way that their counted states allow, which may leave a hole (h⁺) or an electron (e⁻) to the crystal. At a given Fermi level each has its own stable charge, and electrons come and go at that level. A neutral defect is the lowest of its neutral state and its charged ones with their carriers given to the crystal, at the band's edge or self-trapped. Each charge has the lowest sites, shape and spin that were found for it, so a level may join states on unlike sites. Levels are thermodynamic. Stable charges, structures and unlabelled values are HSE06's. A level at or just beyond an edge is of a localised state, and may lie inside the real gap, above all where HSE06's is too narrow. Another functional's values are for the same charges, from its own valence band, and may lie outside its own gap. They're left out where no such state was obtained in it, or its lowest isn't counted. A state isn't counted if a carrier has over 30% of its weight spread on the far half of the atoms, so shallow, hydrogen-like levels are missing, and such a donor or acceptor shows as charged across the gap. Nor is one in which the host breaks down at an extreme charge, by joining its anions with more holes than the parts bring or by further atoms leaving their sites, though most that have a milder charge's shape do count, as do most pairs with v_O at +2. Such states weren't searched in full. A state's energy is its cell's less the perfect cell's, with its electrons exchanged at the valence band's top and no reservoir for its atoms. Its nearest atoms are in Å from its middle. An atom's moment is the spin in its share of the cell, which can be a neighbour's dangling bond's. A small v is a vacancy.", "notes_with_values_in_HSE06_unless_they_name_another_method": [], "band_gap_eV": {"HSE06": 6.54, "PBE0": 7.28, "r2SCAN": 5.68}, "binding_energies": {"at_fixed_charge": [{"reaction": "Ti_Mg(+2) + H_i(+1) → Ti_Mg–H_i(+3)", "binding_eV": {"HSE06": -0.71, "PBE0": -0.71, "r2SCAN": -0.73, "r2SCAN_in_the_large_cell": -0.73}}, {"reaction": "Ti_Mg(+1) + H_i(+1) → Ti_Mg–H_i(+2)", "binding_eV": {"HSE06": -0.34, "PBE0": -0.34, "r2SCAN": -0.36, "r2SCAN_in_the_large_cell": -0.36}}, {"reaction": "Ti_Mg(0) + H_i(+1) → Ti_Mg–H_i(+1)", "binding_eV": {"HSE06": 0.91, "PBE0": 0.9, "r2SCAN": 1.39, "r2SCAN_in_the_large_cell": 1.39}}, {"reaction": "Ti_Mg(+1) + H_i(-1) → Ti_Mg–H_i(0)", "binding_eV": {"HSE06": 1.59, "PBE0": 1.59, "r2SCAN": 1.71, "r2SCAN_in_the_large_cell": 1.7}}, {"reaction": "Ti_Mg(0) + H_i(-1) → Ti_Mg–H_i(-1)", "binding_eV": {"HSE06": 0.96, "PBE0": 0.96, "r2SCAN": 1.05, "r2SCAN_in_the_large_cell": 1.05}}], "by_fermi_level_in_HSE06": [{"fermi_level": "the valence band's top", "reaction": "Ti_Mg(+2) + H_i(+1) → Ti_Mg–H_i(+3)", "binding_eV": {"HSE06": -0.71}}, {"fermi_level": "mid-gap", "reaction": "Ti_Mg(+1) + H_i(+1) → Ti_Mg–H_i(+2)", "binding_eV": {"HSE06": -0.34}}, {"fermi_level": "the conduction band's bottom", "reaction": "Ti_Mg(0) + H_i(-1) → Ti_Mg–H_i(-1)", "binding_eV": {"HSE06": 0.96}}], "between_neutral_defects_in_HSE06": {"binding_eV": {"HSE06": 2.37}, "with_their_carriers_in_the_crystal": []}}, "stable_charges_in_HSE06": [3, 2, 1, 0, -1], "charge_transition_levels": [{"transition": "(+3/+2)", "above_valence_band_eV": {"HSE06": 2.71, "PBE0": 3.08, "r2SCAN": 2.22, "r2SCAN_in_the_large_cell": 2.24}, "below_conduction_band_in_HSE06_eV": 3.83}, {"transition": "(+2/+1)", "above_valence_band_eV": {"HSE06": 3.7, "PBE0": 4.1, "r2SCAN": 2.48, "r2SCAN_in_the_large_cell": 2.48}, "below_conduction_band_in_HSE06_eV": 2.84}, {"transition": "(+1/0)", "above_valence_band_eV": {"HSE06": 4.06, "PBE0": 4.43, "r2SCAN": 3.51, "r2SCAN_in_the_large_cell": 3.51}, "below_conduction_band_in_HSE06_eV": 2.49}, {"transition": "(0/-1)", "above_valence_band_eV": {"HSE06": 5.58, "PBE0": 5.96, "r2SCAN": 4.89, "r2SCAN_in_the_large_cell": 4.88}, "below_conduction_band_in_HSE06_eV": 0.97}], "parts_alone": {"Ti_Mg": {"stable_charges_in_HSE06": [2, 1, 0], "charge_transition_levels": [{"transition": "(+2/+1)", "above_valence_band_eV": {"HSE06": 3.08, "PBE0": 3.45, "r2SCAN": 2.6, "r2SCAN_in_the_large_cell": 2.61}, "below_conduction_band_in_HSE06_eV": 3.46}, {"transition": "(+1/0)", "above_valence_band_eV": {"HSE06": 4.95, "PBE0": 5.34, "r2SCAN": 4.23, "r2SCAN_in_the_large_cell": 4.23}, "below_conduction_band_in_HSE06_eV": 1.59}]}, "H_i": {"stable_charges_in_HSE06": [1, -1], "charge_transition_levels": [{"transition": "(+1/-1)", "above_valence_band_eV": {"HSE06": 4.84, "PBE0": 5.23, "r2SCAN": 4.03, "r2SCAN_in_the_large_cell": 4.02}, "below_conduction_band_in_HSE06_eV": 1.7}], "levels_of_metastable_charges_between": [{"transition": "(+1/0)", "above_valence_band_eV": {"HSE06": 5.52, "r2SCAN": 4.54}, "below_conduction_band_in_HSE06_eV": 1.02}, {"transition": "(0/-1)", "above_valence_band_eV": {"HSE06": 4.17, "r2SCAN": 3.51}, "below_conduction_band_in_HSE06_eV": 2.37}]}}, "states": [{"method": "HSE06", "charge": 3, "stable_for_fermi_levels_eV": [0.0, 2.71], "net_spin_μB": 0, "structure": "One Ti lies on a 6-fold site of Mg, with 6 O at 1.95 to 2.00 Å. One H lies between the sites, with 1 O at 0.97 Å. Those two atoms are 2.64 Å apart.", "energy_eV": {"HSE06": -598.278}, "of_which_Kumagai_Oba_correction_eV": 1.836, "nearest_atoms": ["Ti 0.76 0.76 -0.76", "H -0.76 -0.76 0.76", "O -1.32 -1.32 1.32", "O 0.75 0.75 -2.72", "Mg -1.43 -1.43 -0.95", "O 2.72 0.75 -0.75", "O 0.75 2.72 -0.75", "Mg 0.95 -1.43 1.43", "Mg -1.43 0.95 1.43", "O -1.23 0.72 -0.72", "O 0.72 -1.23 -0.72", "O 0.72 0.72 1.24", "Mg -3.51 -1.33 1.33", "Mg -1.33 -1.33 3.52", "Mg -1.33 -3.52 1.33"]}, {"method": "HSE06", "charge": 2, "stable_for_fermi_levels_eV": [2.71, 3.7], "net_spin_μB": 1, "structure": "One H lies between the sites, with 1 O at 0.97 Å. One Ti lies on a 6-fold site of Mg, with 6 O at 2.01 to 2.09 Å. Those two atoms are 2.65 Å apart. Its largest moments, in μB, are 0.88 on Ti.", "energy_eV": {"HSE06": -595.564}, "of_which_Kumagai_Oba_correction_eV": 0.877, "nearest_atoms": ["H 0.77 -0.77 -0.76", "Ti -0.77 0.77 0.76", "O 1.32 -1.32 -1.32", "Mg -0.96 -1.41 -1.41", "Mg 1.40 -1.42 0.96", "Mg 1.40 0.96 -1.42", "O -2.77 0.76 0.76", "O 1.26 0.73 0.72", "O -0.76 2.85 0.77", "O -0.76 0.77 2.85", "O -0.72 -1.32 0.72", "O -0.72 0.72 -1.33", "Mg 3.50 -1.32 -1.32", "Mg 1.32 -3.51 -1.32", "Mg 1.32 -1.32 -3.51"], "next_state_found": {"method": "HSE06", "higher_by_eV": {"HSE06": 0.23}, "net_spin_μB": 1, "structure": "One Ti lies on a 6-fold site of Mg, with 6 O at 2.00 to 2.17 Å. One H lies between the sites, with 1 O at 0.97 Å. Those two atoms are 2.80 Å apart. Its largest moments, in μB, are 0.88 on Ti."}}, {"method": "HSE06", "charge": 1, "stable_for_fermi_levels_eV": [3.7, 4.06], "net_spin_μB": 0, "structure": "One H lies between the sites, with 1 Ti at 1.54 Å, 4 O at 1.92 to 2.01 Å and 3 Mg at 1.93 Å. One Ti lies on a 6-fold site of Mg, with 1 H at 1.54 Å and 6 O at 2.07 to 2.09 Å. Those two atoms are 1.54 Å apart.", "energy_eV": {"HSE06": -591.859}, "of_which_Kumagai_Oba_correction_eV": 0.267, "nearest_atoms": ["H -0.44 -0.44 0.45", "Ti 0.44 0.44 -0.45", "O 0.64 -1.61 -0.64", "O 0.64 0.64 1.61", "O -1.61 0.64 -0.64", "Mg -1.62 0.54 1.62", "Mg 0.54 -1.62 1.62", "Mg -1.62 -1.62 -0.54", "O -1.61 -1.61 1.61", "O 0.50 0.50 -2.53", "O 0.50 2.53 -0.50", "O 2.53 0.50 -0.50"], "next_state_found": {"method": "HSE06", "higher_by_eV": {"HSE06": 0.88}, "net_spin_μB": 2, "structure": "One H lies between the sites, with 1 O at 0.97 Å. One Ti lies on a 6-fold site of Mg, with 6 O at 2.15 to 2.17 Å and 1 H at 2.62 Å. Those two atoms are 2.62 Å apart. Its largest moments, in μB, are 1.64 on Ti."}}, {"method": "HSE06", "charge": 0, "stable_for_fermi_levels_eV": [4.06, 5.58], "net_spin_μB": 1, "structure": "One H lies between the sites, with 1 Ti at 1.62 Å, 3 Mg at 1.84 to 1.88 Å and 4 O at 2.01 to 2.04 Å. One Ti lies on a 6-fold site of Mg, with 1 H at 1.62 Å and 6 O at 2.14 to 2.18 Å. Those two atoms are 1.62 Å apart. Its largest moments, in μB, are 0.88 on Ti.", "energy_eV": {"HSE06": -587.804}, "of_which_Kumagai_Oba_correction_eV": 0, "nearest_atoms": ["H 0.47 -0.46 -0.46", "Ti -0.47 0.46 0.46", "Mg 1.56 0.54 -1.56", "Mg 1.56 -1.56 0.54", "Mg -0.54 -1.58 -1.58", "O -0.69 -1.66 0.66", "O -0.70 0.65 -1.66", "O 1.68 0.68 0.68", "O 1.63 -1.65 -1.65", "O -0.54 2.61 0.54", "O -0.54 0.54 2.61", "O -2.65 0.53 0.53"]}, {"method": "HSE06", "charge": -1, "stable_for_fermi_levels_eV": [5.58, 6.54], "net_spin_μB": 2, "structure": "One H lies between the sites, with 1 Ti at 1.69 Å, 3 Mg at 1.79 Å and 4 O at 2.05 to 2.10 Å. One Ti lies on a 6-fold site of Mg, with 1 H at 1.69 Å, 6 O at 2.23 to 2.25 Å and 3 Mg at 2.84 Å. Those two atoms are 1.69 Å apart. Its largest moments, in μB, are 1.61 on Ti.", "energy_eV": {"HSE06": -582.228}, "of_which_Kumagai_Oba_correction_eV": 0.101, "nearest_atoms": ["H -0.49 -0.49 0.49", "Ti 0.49 0.49 -0.49", "Mg 0.54 -1.52 1.52", "Mg -1.53 0.54 1.52", "Mg -1.52 -1.52 -0.55", "O -1.67 -1.67 1.67", "O 0.70 -1.74 -0.71", "O 0.70 0.70 1.74", "O -1.74 0.70 -0.71", "O 0.56 0.55 -2.71", "O 0.56 2.71 -0.55", "O 2.71 0.56 -0.55"]}], "search": {"charges_tried": [-3, -2, -1, 0, 1, 2, 3, 4], "r2SCAN_relaxations_in_the_small_cell": 342, "r2SCAN_relaxations_in_the_main_cell": 24, "HSE06_relaxations": 8}, "host_crystal": {"lattice": "relaxed in r²SCAN", "primitive_cell_Å": ["2.1022 -2.1022 0.0000", "-2.1022 0.0000 -2.1022", "2.1022 2.1022 0.0000"], "atoms_Å": ["Mg 0.0000 0.0000 0.0000", "O 2.1022 0.0000 0.0000"], "static_permittivity_in_r2SCAN_xx_yy_zz": [9.8, 9.8, 9.8], "supercells": {"small": {"atoms": 78, "nearest_image_Å": 9.9}, "main": {"atoms": 160, "nearest_image_Å": 12.6, "matrix": [[1, 4, 5], [-1, -2, 3], [3, -2, -1]], "k_point": [0.23, -0.23, -0.25]}, "large": {"atoms": 350, "nearest_image_Å": 16}}}, "run_times": ["search of many r²SCAN relaxations, four at a time, in the small cell, 12 runs (78 to 79 atoms): 463 to 1,629 s each on 16 vCPUs (AMD EPYC, Intel Xeon).", "r²SCAN relaxation, in the main cell, 25 runs: 43 to 504 s each on 8 vCPUs (AMD EPYC, Intel Xeon).", "HSE06 band edges, in the primitive cell (2 atoms): 10 s on 32 vCPUs (AMD EPYC).", "r²SCAN band edges, in the primitive cell, 2 runs (2 atoms): 6 to 21 s each on 32 vCPUs (AMD EPYC).", "HSE06 relaxation, in the main cell, 9 runs: 5 to 41 s each on one H100.", "r²SCAN relaxation, in the large cell, 6 runs: 6 to 11 s each on one H100.", "PBE0 relaxation, in the main cell, 6 runs: 5 to 15 s each on one H100.", "PBE0 band edges, in the primitive cell (2 atoms): 7 s on 32 vCPUs (AMD EPYC)."]}